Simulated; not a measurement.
{"formula": "SiB3", "space_group": "Imma", "property": "infrared spectrum", "method": {"name": "r²SCAN, from the harmonic vibrations at Γ and the Born charges", "program": "dft", "known_error": "In our tests of r²SCAN on 200 measured infrared and Raman lines of 41 crystals, half of the frequencies were within 1.6% and nine in ten within 7%, soft ones worst, but no intensity was compared with a measurement."}, "notes": ["By symmetry, the optical modes are 14Ag + 10B1g + 11B2g + 13B3g, seen in Raman spectra alone; 13B1u + 12B2u + 10B3u, seen in infrared spectra alone; and 10Au, seen in neither.", "The lines are at their harmonic, transverse frequencies. Stability away from Γ wasn't calculated. Only some are described one by one, mostly the strongest. Intensities are areas, averaged over directions and for a mole of the formula as it's written. A relative one has the largest as 100, and is null where symmetry forbids the line. Brackets give the direction of the field that is absorbed. Only the main shares of the kinetic energy are given. A line with no motion named may still stretch bonds.", "The remaining notes are on the crystal's structure and ground state.", "The gap in r²SCAN is typically 20 to 30% too narrow, by our tests."], "structure": {"cell": {"a": 8.364, "b": 12.555, "c": 6.205}, "sites": [["Si", "8h", 0, 0.1546, 0.0025], ["Si", "8i", 0.2315, 0.25, 0.5637], ["B", "8h", 0, 0.0691, 0.7287], ["B", "8h", 0, 0.0744, 0.2764], ["B", "16j", 0.1107, 0.1126, 0.5027], ["B", "16j", 0.1749, 0.0016, 0.3447]], "relaxed_in": "r²SCAN", "starting_structure": "a calculated one from the Materials Project"}, "values": {"infrared_active_lines": 35, "strongest_line_cm-1": 911, "its_intensity_km_per_mol": 216, "total_intensity_km_per_mol": 644, "highest_polar_longitudinal_frequency_cm-1": 1080, "lines": [{"frequency_cm-1": 184, "symmetry": "Au", "relative_intensity": null, "raman_active": false, "kinetic_energy": "Si 97%"}, {"frequency_cm-1": 201, "symmetry": "B3u (∥ a)", "relative_intensity": 18, "raman_active": false, "kinetic_energy": "Si 95%"}, {"frequency_cm-1": 292, "symmetry": "B3u (∥ a)", "relative_intensity": 57, "raman_active": false, "kinetic_energy": "Si 68%, B 32%"}, {"frequency_cm-1": 293, "symmetry": "B2u (∥ b)", "relative_intensity": 19, "raman_active": false, "kinetic_energy": "Si 91%"}, {"frequency_cm-1": 457, "symmetry": "B1u (∥ c)", "relative_intensity": 11, "raman_active": false, "kinetic_energy": "Si 53%, B 47%"}, {"frequency_cm-1": 530, "symmetry": "B2u (∥ b)", "relative_intensity": 20, "raman_active": false, "kinetic_energy": "B 81%, Si 19%"}, {"frequency_cm-1": 876, "symmetry": "B3u (∥ a)", "relative_intensity": 20, "raman_active": false, "kinetic_energy": "B 100%", "motion": "stretches B–B"}, {"frequency_cm-1": 911, "symmetry": "B3u (∥ a)", "relative_intensity": 100, "raman_active": false, "kinetic_energy": "B 99%", "motion": "stretches B–B"}, {"frequency_cm-1": 925, "symmetry": "B2u (∥ b)", "relative_intensity": 7, "raman_active": false, "kinetic_energy": "B 97%", "motion": "stretches B–B"}, {"frequency_cm-1": 1080, "symmetry": "B2u (∥ b)", "relative_intensity": 0, "raman_active": false, "kinetic_energy": "B 100%", "motion": "stretches B–B"}], "all_absorbing_lines_cm-1": [201, 230, 235, 244, 292, 293, 345, 415, 457, 458, 461, 511, 530, 540, 555, 570, 594, 629, 632, 723, 740, 766, 771, 803, 806, 815, 873, 876, 882, 911, 925, 937, 984, 987, 1080], "their_relative_intensities": [18, 0, 0, 4, 57, 19, 1, 0, 11, 4, 1, 4, 20, 4, 0, 0, 0, 0, 0, 6, 0, 1, 5, 1, 1, 3, 6, 20, 0, 100, 7, 0, 3, 1, 1]}, "ground_state": {"method": "r²SCAN", "program": "dft", "energy_above_hull_meV_per_atom": 0, "magnetic_order": "none"}, "notes_on_the_results": {"notes": ["The Born charges, as means over directions and each element's atoms, are 0.95 for Si and −0.32 for B."]}, "run_times": {"this_property": ["r²SCAN DFPT Γ-point phonons, permittivity and Born charges with their ground state (32 atoms, 72 k-points, 192-point k-mesh for the field's response in a reduced basis): 5.1 min on 16 vCPUs (AMD EPYC)."]}}